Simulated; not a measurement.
{"formula": "PdRhGeO6", "space_group": "P4_2nm", "property": "refractive index and optical absorption", "method": {"name": "r²SCAN by independent particles, moved to HSE06's gap, without excitons, local fields, phonons or spin–orbit coupling", "program": "dft", "known_error": "We have no test on magnets, and in our tests on 54 other crystals with direct gaps over 1.2 eV, it missed the refractive index measured below the gap by 3% on average."}, "notes": ["The onsets share the error of HSE06's gap. In our one test on a magnet of a 4d or 5d metal HSE06's gap was about 2 eV wider than the measured one, and in 44 magnetic insulators of 3d metals it missed by 0.7 eV on average.", "Coordinates of k are in the reciprocal axes of the conventional cell.", "The remaining notes are on the crystal's structure and ground state.", "r²SCAN can choose the wrong magnetic order, or give one to a crystal that really has none."], "caution": "Some of these results are doubtful; see the notes after them.", "structure": {"cell": {"a": 4.471, "c": 9.109}, "sites": [["Pd", "2a", 0, 0, 0], ["Rh", "2a", 0, 0, 0.3344], ["Ge", "2a", 0, 0, 0.6661], ["O", "4c", 0.1887, 0.1887, 0.5062], ["O", "4c", 0.1928, 0.1928, 0.827], ["O", "4c", 0.2014, 0.2014, 0.168]], "relaxed_in": "r²SCAN", "starting_structure": "a calculated one from the Alexandria database"}, "values": {"refractive_index_at_long_wavelengths": 3.27, "electronic_permittivity": 10.7, "refractive_index_at_589_nm": 2.26, "refractive_index_at_589_nm_by_polarisation": {"across c": 2.48, "along c": 1.75}, "birefringence_at_long_wavelengths": 0.169, "birefringence_at_589_nm": 0.731, "abbe_number": null, "onset_of_direct_absorption_at_1_per_μm_eV": 1.56, "onset_above_band_gap_eV": 0.06, "onset_of_direct_absorption_at_10_per_μm_eV": 1.6, "direct_absorption_at_589_nm_per_μm": 15, "efficiency_of_an_ideal_solar_cell_0.5_μm_thick_by_direct_absorption_percent": 29.7}, "ground_state": {"method": "r²SCAN", "program": "dft", "energy_above_hull_meV_per_atom": 39, "magnetic_order": "ferromagnetic"}, "notes_on_the_results": {"notes": ["Every transition is moved up by 1.30 eV, which makes the least direct gap 1.56 eV, as in HSE06. The band gap in HSE06 is 1.50 eV, and without phonons nothing is absorbed between the two.", "The transition across r²SCAN's least direct gap, at a point near k = (0.33, 0, 0), is weak: its Kane energy 2|p|²/m is 0.06 eV, as a mean over polarisations (0.00 across c and 0.19 along c). No transition at that point up to 3.0 eV higher has a mean Kane energy of 1 eV. But absorption is strong just above that gap, so the transition across the least direct gap doesn't describe the edge.", "Up to 9 eV, the mean ε₂, smoothed by 0.1 eV, has peaks of 19 at 1.7 eV, 6.5 at 2.8 eV, 9.3 at 4.4 eV and 9.5 at 6.1 eV.", "Light of 589 nm lies above the direct gap, so the index there is the real part of a complex one, which we haven't tested and which can change fast with the wavelength. The mean index rises by 1.0790 from 656 to 486 nm, for an Abbe number of 1.2, which doesn't count, since the crystal absorbs at or near those wavelengths.", "Sunlight (AM1.5G) offers 28.9 mA/cm² above the band gap of 1.50 eV, of which a film 500 nm thick on a mirror, with no reflection at its front, absorbs 26.8 by direct transitions. With only the radiative loss of a perfect absorber with that gap, a film's efficiency would be 29.7%. That is as uncertain as the absorption near the edge.", "The shift exceeds the gap that it corrects, so the strength of the absorption near the edge is uncertain. Where that absorption is strong, the index is uncertain too, even at long wavelengths. In a magnet one shift for all transitions is crude, and those within an ion's own shell, which colour many such crystals, are missing.", "HSE06 can hold up moments and open a false gap in a compound of a 4d or 5d metal that is really a metal, as many ruthenates and molybdates are.", "The remaining notes are on the crystal's structure and ground state.", "Without a U, the gap in r²SCAN of a compound with moments on an open d shell can be several times too narrow.", "The ground state leaves out spin–orbit coupling, which is strong on Rh, and can change or remove the moments, and with them the order and any gap."]}, "run_times": {"this_property": ["HSE06 single point with band energies (18 atoms, 75 k-points, bands at 11 k-points, spin-polarised): 57 s on 16 vCPUs (AMD EPYC).", "r²SCAN single point with independent-particle optics (18 atoms, 288 k-points, 151 bands, k·p interpolation between the k-points, spin-polarised): 73 s on 16 vCPUs (AMD EPYC).", "r²SCAN single point with independent-particle optics (18 atoms, 288 k-points, 1 k-point for the optics, 41 empty bands, spin-polarised): 39 s on 16 vCPUs (AMD EPYC).", "Together these used 45 vCPU-minutes."]}}